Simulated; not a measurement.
{"formula": "Y3ZnSi2", "space_group": "Pnma", "property": "plasma frequency and Fermi velocity", "method": {"name": "r²SCAN", "program": "The DFT code and BoltzTraP2 26.3.1", "known_error": "In our tests on 28 metals, its plasma frequencies missed the measured ones by 13% in the median and were mostly too high, most of all in the magnets Fe and FeSn, at 1.7 and 2.6 times the measured."}, "notes": ["BoltzTraP2 interpolated the bands from 300 irreducible k-points. The sums over the Fermi surface are at 300 K, without spin–orbit coupling. The plasma frequency is Drude's, unscreened. All electrons are taken to have one mean free path λ, which isn't calculated. Correlations that make electrons heavier are left out.", "These are the figures of the magnetic order that is given, and can change much with that order."], "caution": "The crystal's structure or ground state is in some doubt; see the notes after the results.", "values": {"plasma_frequency_eV": 1.76, "rms_fermi_velocity_1e5_m_per_s": 2.52, "resistivity_times_mean_free_path_1e-16_ohm_m2": 42.4, "lowest_plasma_frequency_eV": 1.3, "highest_plasma_frequency_eV": 2.43, "resistivity_times_mean_free_path_along_best_axis_1e-16_ohm_m2": 22.2, "resistivity_times_mean_free_path_along_worst_axis_1e-16_ohm_m2": 81.7}, "structure": {"cell": {"a": 11.403, "b": 4.148, "c": 11.526}, "sites": [["Y", "4c", 0.0581, 0.25, 0.1201], ["Y", "4c", 0.2008, 0.25, 0.8029], ["Y", "4c", 0.3741, 0.25, 0.0636], ["Zn", "4c", 0.1369, 0.25, 0.3612], ["Si", "4c", 0.3097, 0.25, 0.4953], ["Si", "4c", 0.4746, 0.25, 0.8198]], "relaxed_in": "r²SCAN", "starting_structure": "a calculated one from the Alexandria database"}, "ground_state": {"method": "r²SCAN", "program": "dft", "energy_above_hull_meV_per_atom": 16, "magnetic_order": "antiferromagnetic"}, "notes_on_the_results": {"notes": ["The plasma frequency is 2.43 eV along b, 1.30 along c and 1.30 along a, with a root mean square of 1.76. On their own k-mesh, these sums have 0.42 states per eV and atom at the Fermi level.", "The resistivity times λ is 22.2 × 10⁻¹⁶ Ω m² along b, 73.8 along c and 81.7 along a, with a harmonic mean of 42.4.", "The remaining notes are on the crystal's structure and ground state.", "Only some starts reach its moments, and DFT often gives such a metal moments that the real one lacks, so this one's may not be real."]}, "run_times": {"this_property": ["r²SCAN single point with band energies, 5 runs (24 atoms, 162 k-points, spin-polarised): from 56 s (bands at 45 k-points) to 2.7 min (bands at 320 k-points) on 16 vCPUs (AMD EPYC), summing to 9.4 min.", "BoltzTraP2, band interpolation and Boltzmann transport, 3 runs (24 atoms, 24 bands): from 3 s (45 irreducible k-points) to 4 s (300 irreducible k-points) on 4 vCPUs (AMD EPYC), summing to 10 s.", "Together these used 2.5 vCPU-hours."]}}